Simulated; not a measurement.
{"formula": "La3YMg4", "space_group": "P4/mmm", "property": "magnetic moments under pressure", "method": {"name": "r²SCAN, from cells of slightly less and more volume with the shape and atoms relaxed, at 0 K", "program": "dft", "known_error": "In our tests of r²SCAN on three strongly magnetic metals, the net moment's fall with pressure was within 12% of the measured one in two of them, but three times too small in YFe₂, and in 29 crystals whose d ln m/d ln V was 1 or more, another meta-GGA found no magnetic order in half, and typically differed by a factor of two in the rest."}, "caution": "The crystal's structure or ground state is in some doubt; see the notes after the results.", "values": {"log_moment_slope_with_log_volume": 2.74, "hydrostatic_bulk_modulus_GPa": 36.1}, "structure": {"cell": {"a": 3.913, "c": 15.923}, "sites": [["La", "1a", 0, 0, 0], ["La", "2g", 0, 0, 0.2568], ["Y", "1b", 0, 0, 0.5], ["Mg", "2h", 0.5, 0.5, 0.1277], ["Mg", "2h", 0.5, 0.5, 0.3867]], "relaxed_in": "r²SCAN", "starting_structure": "a calculated one from the Alexandria database"}, "ground_state": {"method": "r²SCAN", "program": "dft", "energy_above_hull_meV_per_atom": 4, "magnetic_order": "ferrimagnetic", "kind_of_order_is_decided_in_this_method": false}, "notes_on_the_results": {"notes": ["With 2% less and more volume (steps of 0.02 in ln V), and the shape and atoms relaxed, in the same magnetic order, the pressure changes by +0.75 and −0.70 GPa, which is a bulk modulus of 36.1 GPa. Each 1% of volume changes a by 0.32% and c by 0.36%.", "The integral of the spin density's size, which is 0.12 μB per atom, changes by −5.48% when squeezed and by +5.46% when stretched, so d ln m/d ln V is 2.74. The net moment changes by −0.011 and +0.016 μB per formula unit.", "The remaining notes are on the crystal's structure and ground state.", "The magnetic order is undecided, since the lowest states are too close to rank with confidence. DFT often gives a metal weak moments that the real one lacks, so this one's may not be real."]}, "run_times": {"this_property": ["r²SCAN relaxation in a fixed cell, 5 runs (8 atoms, 392 k-points, spin-polarised): from 16 s (1 step) to 31 s (3 steps) on 16 vCPUs (AMD EPYC), summing to 1.9 min."]}}